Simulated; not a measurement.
{"formula": "LiV3O(PO4)3", "space_group": "P2_1/m", "property": "magnetic ground state among collinear orders", "method": {"name": "r²SCAN+U (U = 1 eV on V)", "program": "dft", "known_error": "On oxides and halides with a U in our tests, it told rightly whether a magnet has a net moment or is an antiferromagnet in 158 of 184, missed measured ordered moments by 0.3 μB on average, and gave an order to 10 of 11 that really have none. Its competing phases and elements may have used any of our builds. Put on one zero, their energies agreed within 0.13 meV per atom in nine of ten, but about one magnetic run in fifty ended in another state."}, "notes": ["The moments are spins alone, and a site's is that within a sphere whose radius is about 0.4 of its atom's shortest bond.", "A label such as V1 counts that element's sites, in the structure's order.", "In our tests on oxides, the gap in r²SCAN with a U missed measured ones by 0.5 eV on average, and was about as often too wide as too narrow."], "caution": "Some of these results are doubtful; see the notes after them.", "values": {"magnetic_order": "ferromagnetic", "kind_of_order_is_decided_in_this_method": false, "net_moment_μB_per_formula_unit": 5.0, "magnetisation_T": 0.24, "site_moments_μB": {"V1": 1.53, "V2": 0.85, "V3": 1.5, "O2": -0.07}, "list_of_orders": [{"order": "parallel spins", "energy_meV_per_magnetic_atom": 0}, {"order": "spins opposed in none of the V1–V1 pairs at 3.13 Å, all of the V2–V3 pairs at 3.66 Å, none of the V3–V3 pairs at 4.55 Å and none of the V2–V3 pairs at 5.11 Å", "energy_meV_per_magnetic_atom": 0.3}, {"order": "spins opposed in none of the V1–V1 pairs at 3.13 Å, all of the V2–V3 pairs at 3.66 Å, all of the V3–V3 pairs at 4.55 Å and none of the V2–V3 pairs at 5.11 Å", "energy_meV_per_magnetic_atom": 0.6}, {"order": "spins opposed in all of the V1–V1 pairs at 3.13 Å, none of the V2–V3 pairs at 3.66 Å, none of the V3–V3 pairs at 4.55 Å and none of the V2–V3 pairs at 5.11 Å", "energy_meV_per_magnetic_atom": 6.2}]}, "structure": {"cell": {"a": 7.29, "b": 6.263, "c": 10.62, "beta": 99.8}, "sites": [["Li", "2e", 0.3872, 0.25, 0.8688], ["V", "2a", 0, 0, 0], ["V", "2e", 0.3591, 0.25, 0.1981], ["V", "2e", 0.7729, 0.25, 0.4481], ["P", "2e", 0.2262, 0.25, 0.4771], ["P", "2e", 0.6953, 0.25, 0.1232], ["P", "2e", 0.7351, 0.25, 0.7714], ["O", "2e", 0.0196, 0.25, 0.4154], ["O", "2e", 0.1402, 0.25, 0.0961], ["O", "2e", 0.3454, 0.25, 0.3695], ["O", "2e", 0.495, 0.25, 0.0472], ["O", "2e", 0.6537, 0.25, 0.2601], ["O", "2e", 0.7976, 0.25, 0.6441], ["O", "2e", 0.9101, 0.25, 0.882], ["O", "4f", 0.2032, 0.5446, 0.9031], ["O", "4f", 0.2786, 0.0518, 0.5588], ["O", "4f", 0.3849, 0.5588, 0.2017]], "relaxed_in": "r²SCAN+U (U = 1 eV on V)", "starting_structure": "a calculated one from the Materials Project"}, "ground_state": {"method": "r²SCAN+U", "program": "dft", "energy_above_hull_meV_per_atom": 34}, "notes_on_the_results": {"notes": ["By their coarse meshes of k-points, the list's energies can be several meV off.", "The magnetic order is undecided, since the lowest states are too close to rank with confidence. One of them has opposed spins and no net moment, and the values are for another.", "This is the lowest state found from 36 collinear starts. The list's distances and energies, per V, are from rougher runs with fewer k-points, on the structure relaxed from parallel spins. With the full k-points, and relaxed only where that promised a gain, the best other state lies 0.3 meV per V higher. The gap depends on the order: in r²SCAN+U and on the same k-points, another state, with opposed spins and no net moment, has a gap that is 0.05 eV wider. The list leaves out further states, from +0.9 up.", "The electrons with a U may settle in several states, and this is the lowest that a search found in this cell."]}}